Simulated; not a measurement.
{"formula": "CsCu2Br3", "space_group": "Cmcm", "property": "Bader charges", "method": {"name": "r²SCAN+rVV10, with Bader's analysis of the density", "program": "our DFT code", "known_error": "In our tests on over 100 crystals, our DFT code's and VASP's mean charges of an element differed by 0.01 e in the median, and by about 0.3 e at most, in perchlorates, where our DFT code's match a calculation with all the electrons."}, "notes": ["Sites are numbered by element in the order of the structure's list, and are given only where an element's atoms differ by 0.05 e or more.", "A Bader charge is not an oxidation state: in a salt it's usually smaller, and in an alloy it also counts how the atoms share the space.", "Our own script averages the atoms' charges, and gives any maximum of the density on a bond between two like atoms of a non-metal or metalloid to those atoms.", "The remaining notes are on the crystal's structure and ground state.", "r²SCAN binds monovalent Cu in halides too weakly against divalent Cu and the metal, by 0.3 to 0.5 eV for each Cu atom in our tests against measurement. So it makes the real CuCl, CuBr and CuI unstable, and halides with less Cu too stable.", "r²SCAN+rVV10 puts Cu's and Ag's filled d levels too high, so such a compound's gap is typically 1 to 2 eV too narrow, and can close."], "caution": "The crystal's structure or ground state is in some doubt; see the notes after the results.", "values": {"mean_charges_e": {"Cs": 0.85, "Cu": 0.49, "Br": -0.61}, "charges_of_unlike_sites_e": {"Br1": -0.54, "Br2": -0.65}, "mean_basin_volumes_Å3": {"Cs": 37.5, "Cu": 14.0, "Br": 33.9}}, "structure": {"cell": {"a": 9.556, "b": 12.222, "c": 5.733}, "sites": [["Cs", "4c", 0, 0.1679, 0.25], ["Cu", "8e", 0.365, 0, 0], ["Br", "4c", 0, 0.6316, 0.25], ["Br", "8g", 0.2201, 0.8839, 0.25]], "relaxed_in": "r²SCAN+rVV10", "starting_structure": "a measured one from the Crystallography Open Database"}, "ground_state": {"method": "r²SCAN+rVV10", "program": "our DFT code", "energy_above_hull_meV_per_atom": 1, "magnetic_order": "none"}, "notes_on_the_results": {"notes": ["The remaining notes are on the crystal's structure and ground state.", "Its volume ends 5% smaller than in the measured structure from which it began, which is beyond the usual error."]}, "run_times": {"this_property": ["Our DFT code, r²SCAN+rVV10 single point with Bader charges (12 atoms, 120 k-points): 47 s on 4 vCPUs (Intel Xeon)."]}}